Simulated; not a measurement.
{"film": "amorphous In–Ga–Zn oxide (In:Ga:Zn = 3:1:1)", "defect": "one added H", "series": "Added H atoms in amorphous In–Ga–Zn oxide (In:Ga:Zn = 3:1:1), from site to site", "method": "Plane-wave PAW DFT in our DFT code, at the one k-point (¼, ¼, ¼) and at the film's own fixed lattice. r²SCAN found the structures, with the middle of a smooth cutoff at 330 eV in the searches and then at 540 eV. HSE06, DD-PBE0 and HISS are single points at those structures, at 510 eV. DD-PBE0 has 1/ε∞ = 0.26 of exact exchange, by the film's calculated ε∞, and HISS is a double range-separated hybrid. An even number of electrons was relaxed without spin, and then tested for a lower magnetic state in r²SCAN, but in the hybrids only at saddles with a narrow gap. \"HSE06, relaxed\" is no single point, but has each structure converged again in HSE06. At each charge DFT relaxed starting structures about the site, and for a full shell that stayed there a learned potential proposed more. The lowest form at the site was taken, which needn't be the lowest in the cell. Where hops were searched, it then settled, step by step, into any lower minimum that it reaches with its electrons kept, either over less than 0.2 eV or, if that minimum is no hop away, by a way no higher than its lowest hop. Values are for the settled form unless they say otherwise. H was searched throughout one sphere, of radius 3.5 Å about an O, so its forms lie at different places. At +1 it's a hydroxyl. At −1 it was searched as H⁻ on metal, and separately as a hydroxyl beside two electrons that metals trap within 4.2 Å of the H, and a level takes the lower of those in each method unless it says otherwise. That second search mostly began by drawing two metals together as the O between them made way. It had no learned potential, hops or settling, so how fast its form arises is unknown, and charge 0 wasn't started from it. A formation energy has the Fermi level at the conduction edge, counts O from ½O₂ and H from ½H₂ at rest, and has Kumagai and Oba's correction for a charge's images. A level (q/q′) is the Fermi level at which those charges tie. Levels are counted from the same method's conduction edge in the perfect cell, with its atoms at rest, so a negative one is in the gap and a positive one in the band. That edge is at Γ, from a 2×2×2 mesh. Electrons that spread over more than a quarter of the atoms are the band's, and give no value. Atoms' shares and charges, lengths and harmonic wavenumbers are r²SCAN's. A free energy adds the ideal gas and three modes for each atom that comes or goes, and no other change in the film's vibrations or edges. To see whether the glass itself had relaxed, each full shell's form was undone, with any missing O put back in the best of up to 25 holes. A form one hop away wasn't, and may include such a gain. It's the end of one of the lowest few hops, and others may end lower. In, Ga and Zn count as bonded to O within 2.65, 2.35 and 2.5 Å, and to H within 2.45, 2.2 and 2.25. A bond to O is broken or made if it passes that by 0.15 Å on both sides. Coordinates are in Å from the O, the vacant site, the H or the middle of two H.", "film's_making": "The film is modelled by 8 cubic, periodic and stoichiometric cells of 168 atoms, with no surface and no hydrogen of their own. A learned potential cooled each from a melt, at 10 K/ps from 1,900 to 700 K, at no pressure. r²SCAN relaxed the cells to zero pressure, though a cube keeps a shear stress of about 1 GPa, and aged them: it put a vacancy (neutral, and +2) or a proton at each O, or a hydride beside each metal atom, relaxed, undid that and relaxed again, and kept any form that was over 0.04 eV lower with no O–O or metal–metal bond. A wider search can still find lower ones. A sputtered or ALD film isn't made so, and its structure may differ.", "known_errors": "At 34 sites r²SCAN's search was repeated with twice the effort and another seed. Of their 60 forms, 49 kept their energy within 0.05 eV. Seven came out lower, by up to 0.4 eV (about 30% of r²SCAN's gap), and four higher, by up to 0.75. Forms in five compositions were relaxed again in cells eight times as large, in r²SCAN at the lower cutoff and with no new search. Some bare vacancies then gave their electrons to the band, and fell by 0.4 to 1.5 eV (30% of r²SCAN's gap or more), so the small cell can hold forms that a film wouldn't. They were all three neutral ones whose filled level lay within 0.3 eV of the conduction edge, three of 13 from there to 0.7, and seven of nine at +1 within 0.6, but none of 13 deeper forms. With electrons kept at the defect, 39 levels moved by 0.05 eV (root mean square; 4% of that gap), and 81 formation energies by 0.06, but 20 others, in which more than five atoms move over 0.5 Å, by 0.18 (15%). At the same structures, 16 r²SCAN levels differed in VASP by 0.04 eV, and 40 formation energies by 0.07 (root mean squares; 3 and 5% of the gap). From each method's conduction edge, 29 levels lay on average 0.57 eV higher in r²SCAN than in the RPA with G₀W₀'s edge, and 0.40 higher in HSE06 (19 and 14% of G₀W₀'s gap). DD-PBE0's and HISS's differed from the RPA's by 2 and 5% of it (root mean squares), though their gaps are 17% wider. Those tests were made before the hydroxyl was searched at −1. With about twice the starts its energy stayed within 0.05 eV at 17 of 24 sites, fell at six, by up to 0.3 eV (about 25% of r²SCAN's gap), and rose at one, by 0.4. A site then also starts from the whole cell's other minima, which lowered about one in eight, by a median of 0.3 eV and up to 1.2. Others may be missed by as much. In cells eight times as large, 20 forms with two electrons trapped beside one H were relaxed again too. Five of the nine whose filled level lay over r²SCAN's conduction edge or within 0.3 eV of it gave them to the band, but none of 11 deeper ones. With their electrons kept, their levels moved by 0.05 eV (root mean square; 3% of r²SCAN's gap). With the hydroxyl, 13 r²SCAN levels differed in VASP by 0.02 eV (2% of the gap), and 11 lay on average 0.57 eV over the RPA's, HSE06's 0.36 over, DD-PBE0's 0.04 under and HISS's 0.06 over (19, 12, 1 and 2% of G₀W₀'s gap). The correction for images puts its whole charge at the H, which by a model of two point charges lowers its level by about 0.02 eV.", "lab_check": "We found no measured thermodynamic level or formation energy of this defect in an amorphous film, so those and their trends with composition are unchecked. r²SCAN and HSE06 make H a shallow donor in crystalline ZnO, In₂O₃ and β-Ga₂O₃, as H or muonium is observed to be, while DD-PBE0 and HISS put its (+1/−1) level 0.3 eV under β-Ga₂O₃'s conduction edge. In dense amorphous InGaZnO₄ each method makes the lowest H⁺ stabler than the lowest H⁻ up to the conduction edge, in all eight cells, and in HSE06 no neutral atom was stable at any of 58 sites, as measured carriers and muons imply. A hydroxyl beside two trapped electrons, which was searched after that check, is stabler than the cell's lowest H⁺ at the edge in one of them in DD-PBE0 and HISS, and in none in r²SCAN or HSE06. With no bar set, H⁻'s filled level there (at the 50 or so sites where it stood out from the valence band) was on average 27% shallower in HSE06 than a measured state that grows with H but may be OH's, and 3 to 6% deeper in HISS and DD-PBE0. Five of hydrogen's harmonic wavenumbers in crystalline ZnO and In₂O₃ were 5.3% from measured ones in r²SCAN (root mean square, with the stretches' anharmonicity taken out), which just misses our bar of 5%. HSE06's gap of amorphous InGaZnO₄ is 21% under measured ones, and DD-PBE0's and HISS's are 8 to 9% over.", "cell": {"atoms": "In42 Ga14 Zn14 O98", "side_Å": 13.04, "film's_density_g/cm³": 6.27}, "site": "cell 6, site 71, an O that was chosen at random, apart from its cell's others", "cell's_gap_eV": {"r²SCAN": 1.22, "HSE06": 2.29, "DD-PBE0": 3.08, "HISS": 3.23, "HSE06, relaxed": 2.36}, "calculated_static_permittivity_in_the_correction": 13.9, "charges": [{"charge": "+1", "starting_structures": "57, of which 15 went to another place or bonding", "hydrogen_is": "a hydroxyl", "hydrogen": [{"nearest_O_Å": 1.023, "next_O_Å": 1.45, "between_those_O_Å": 2.47, "nearest_O's_metals": "Ga at 1.88 Å (4 O), Zn at 2.15 Å (5 O), In at 2.32 Å (6 O)", "Bader_charge_e": 0.63}], "from_the_chosen_site_Å": 0.9, "film's_change": {"furthest_move": "O by 0.64 Å", "move_over_0.5_Å": "2 O", "bonds_broken": "2 In–O"}, "atoms_within_3.5_Å_xyz": "H 0.00 0.00 0.00; O -0.43 -0.64 -0.67; O 0.75 0.72 1.02; In 2.07 1.32 -0.41; Ga -1.96 -0.21 -1.67; Zn -0.88 1.40 2.02; In -1.75 -1.76 0.87; In 1.70 -0.96 1.92; O -1.66 -0.25 2.28; Zn 0.44 -2.30 -1.73; O 0.81 2.01 -1.96; O 0.21 -2.47 1.61; O -1.65 2.68 0.80; O 3.17 -0.98 0.47; O -3.24 -0.74 -0.52; O -1.19 -3.13 -0.65; O -2.20 1.55 -2.15", "H's_wavenumbers_cm⁻¹": [2527, 1201, 1104], "formation_energy_eV": {"r²SCAN": -0.98, "HSE06": -0.89, "DD-PBE0": -0.56, "HISS": -0.59, "HSE06, relaxed": -0.87}, "of_which_the_images'_correction_in_r²SCAN_eV": 0.11, "to_add_for_a_free_energy_eV": {"for its H, against 0.05 bar of H₂": {"100 °C": 0.42}}}, {"charge": "0", "searched_without": "any start from the hydroxyl beside trapped electrons, which with one electron may be a form too, and the lowest", "starting_structures": "2, of which 2 gave electrons to the conduction band", "no_form": "r²SCAN found none here, and the hybrids weren't tried."}, {"charge": "−1", "searched_as": "H⁻ on metal", "starting_structures": "45, of which 8 went to another place or bonding and 11 gave electrons to the conduction band", "hydrogen_is": "H on metal", "hydrogen": [{"nearest_O_Å": 2.387, "its_metals": "Zn at 1.92 Å (4 O), In at 1.95 Å (5 O), In at 2.11 Å (5 O)", "Bader_charge_e": -0.47}], "from_the_chosen_site_Å": 2.12, "film's_change": {"furthest_move": "O by 0.98 Å", "move_over_0.5_Å": "2 O and 2 Zn", "bonds_broken": "1 Ga–O and 1 Zn–O", "bonds_made": "1 Zn–O"}, "atoms_within_3.5_Å_xyz": "H 0.00 0.00 0.00; Zn -1.15 -1.13 -1.04; In -0.20 1.93 -0.16; In 0.03 -0.16 2.11; O 1.92 -0.60 1.28; O -2.33 0.38 -0.36; O -1.03 1.70 1.71; O 1.65 1.79 -1.14; O -0.04 -2.74 -0.42; O -0.40 -0.27 -2.74; O -1.60 -1.51 1.93; In 2.97 0.72 -0.02; O 2.58 -0.99 -1.53; In 2.17 -2.32 0.16; In 1.59 0.62 -2.88", "H's_wavenumbers_cm⁻¹": [1172, 1024, 864], "highest_filled_Kohn–Sham_level_with_over_8%_on_H,_where_near_or_over_the_valence_edge_eV": {"r²SCAN": -0.75, "HSE06": -1.61, "DD-PBE0": -2.38, "HISS": -2.39, "HSE06, relaxed": -1.68}, "formation_energy_eV": {"r²SCAN": 1.88, "HSE06": 1.58, "DD-PBE0": 1.22, "HISS": 1.05, "HSE06, relaxed": 1.55}, "of_which_the_images'_correction_in_r²SCAN_eV": 0.07, "to_add_for_a_free_energy_eV": {"for its H, against 0.05 bar of H₂": {"100 °C": 0.31}}}, {"charge": "−1", "searched_as": "a hydroxyl beside two trapped electrons", "starting_structures": "97, of which 66 gave electrons to the conduction band, 6 trapped their charge elsewhere in the film and 17 went to another place or bonding. The structure given was relaxed from a minimum of another search in this cell", "hydrogen_is": "a hydroxyl", "hydrogen": [{"nearest_O_Å": 1.088, "next_O_Å": 1.31, "between_those_O_Å": 2.39, "nearest_O's_metals": "Zn at 2.07 Å (4 O), In at 2.14 Å (3 O), In at 2.17 Å (5 O)", "Bader_charge_e": 0.63}], "trapped_electrons": {"of_the_highest_filled_level": "In with 3 O has 23% (and gains 0.74 e), In with 5 O has 9% (and gains 0.29 e)", "closest_of_those_metals": "In–In at 2.84 Å, against 3.64 in the perfect film"}, "from_the_chosen_site_Å": 1.07, "film's_change": {"furthest_move": "O by 1.38 Å", "move_over_0.5_Å": "5 O and 2 In", "bonds_broken": "5 In–O and 1 Ga–O", "bonds_made": "3 In–O, 1 Ga–O and 2 Zn–O"}, "atoms_within_3.5_Å_xyz": "H 0.00 0.00 0.00; O 0.57 0.57 0.73; O -0.66 -0.74 -0.85; Zn -1.00 1.40 1.79; In 1.65 1.75 -0.70; In 1.54 -1.01 1.85; Ga -2.20 -0.16 -1.61; In -1.94 -1.78 0.81; O -2.14 -0.05 1.90; O 0.00 -2.45 1.60; Zn 0.19 -2.35 -1.77; O -1.84 2.71 0.66; O 3.13 -1.24 0.60", "H's_wavenumbers_cm⁻¹": [1607, 1344, 1292], "trapped_electrons'_Kohn–Sham_level_eV": {"r²SCAN": -0.17, "HSE06": -0.7, "DD-PBE0": -1.41, "HISS": -1.14, "HSE06, relaxed": -0.83}, "formation_energy_eV": {"r²SCAN": 1.12, "HSE06": 0.81, "DD-PBE0": 0.49, "HISS": 0.6, "HSE06, relaxed": 0.8}, "of_which_the_images'_correction_in_r²SCAN_eV": 0.03, "relaxed_at_+1,_in_r²SCAN_at_the_lower_cutoff": {"over_the_form_given_at_+1_eV": 0.07, "film's_furthest_atom_from_its_first_place_Å": 0.78}}], "level_(+1/−1)_from_the_conduction_edge_eV": {"r²SCAN": 1.05, "HSE06": 0.85, "DD-PBE0": 0.52, "HISS": 0.6, "HSE06, relaxed": 0.83}, "that_level_with_each_form_at_−1_eV": {"searched as H⁻ on metal": {"r²SCAN": 1.43, "HSE06": 1.24, "DD-PBE0": 0.89, "HISS": 0.82, "HSE06, relaxed": 1.21}, "searched as a hydroxyl beside two trapped electrons": {"r²SCAN": 1.05, "HSE06": 0.85, "DD-PBE0": 0.52, "HISS": 0.6, "HSE06, relaxed": 0.83}}, "stable_charge_at_the_conduction_edge,_before_any_hop": {"r²SCAN": "+1", "HSE06": "+1", "DD-PBE0": "+1", "HISS": "+1", "HSE06, relaxed": "+1"}, "those_methods_agree_on_it": true, "notes": ["In the first form at −1, the film doesn't go back once the defect is undone, but in r²SCAN stays 0.20 eV over where it began.", "In the second form at −1, in r²SCAN, the highest filled level lies over the conduction edge or within 0.3 eV of it, so in a larger cell the band may take its electrons."], "note_on_the_runs": "A run of rough relaxations has up to four, with the time of all and the steps of the longest.", "run_times": ["rough r²SCAN relaxations of a search, in our DFT code, 32 runs (168 to 169 atoms): 49 to 636 s each on 8 vCPUs (AMD EPYC, Intel Xeon).", "relaxations with a learned potential, and not DFT, 2 runs (169 atoms): 7 to 10 s each on one shared H100.", "r²SCAN relaxation and single point, in our DFT code, 7 runs (168 to 169 atoms): 193 to 325 s each on 8 vCPUs (AMD EPYC, Intel Xeon).", "single points in HSE06, DD-PBE0, HISS, with the search for lower states, in our DFT code, 3 runs (168 to 169 atoms): 42 to 61 s each on one H200.", "HSE06 relaxation and single point, in our DFT code, 3 runs (168 to 169 atoms): 22 to 33 s each on one H200.", "r²SCAN force constants by finite differences, in our DFT code, 3 runs (169 atoms): 278 to 585 s each on 8 vCPUs (AMD EPYC, Intel Xeon).", "the molecule H₂ in each method, in our DFT code (2 atoms): 46 s on one H200.", "rough r²SCAN relaxations of a search, in our DFT code, 27 runs (168 to 169 atoms): 105 to 3,396 s each on 4 vCPUs (AMD EPYC, Intel Xeon).", "single points in HSE06, DD-PBE0, HISS, with the search for lower states, in our DFT code (169 atoms): 62 s on one H100.", "HSE06 relaxation and single point, in our DFT code (169 atoms): 32 s on one H100.", "single points in r²SCAN, HSE06, DD-PBE0, HISS, with the search for lower states, in our DFT code (168 atoms): 120 s on one H200.", "single points in HSE06, with the search for lower states, in our DFT code (168 atoms): 41 s on one H200."]}